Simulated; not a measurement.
{"formula": "YMnO3", "space_group": "P6_3cm", "property": "lattice thermal conductivity", "of": {"temperature_K": 300}, "method": {"name": "the phonons' Boltzmann equation with three-phonon, four-phonon and isotope scattering but none by spins, and wave-like tunnelling between branches, on forces from r²SCAN+U", "program": "The DFT code, phono3py 4.13 and FourPhonon 1.3, with our own scripts for the force constants", "known_error": "In our test of r²SCAN near 300 K on 44 crystals that are bonded in three dimensions, it lay typically 13% above single crystals' measured values and 50% above polycrystals', and one in ten was off by a factor of 2. None of those was a metal or a magnet, or held hydrogen."}, "notes": ["The conductivity is a mean over directions, for the perfect lattice as it is at 0 K, whether or not that survives to this temperature.", "The force constants were fitted to the forces in 48 randomly displaced supercells, with Born charges found by perturbation theory with PBEsol+U, on the crystal as relaxed in that, with a U of 3.9 eV on Mn.", "The strongest bonds set the cubic forces' share, which says little of a loosely held atom.", "The carriers' medians are weighted by the heat that each mode carries, and that of the free path needn't be the product of the other two. These medians follow whichever modes still carry the heat, so more scattering can raise them.", "Branches are counted from the lowest at each wavevector.", "The phonons' mesh has 147 wavevectors, and a listed mode's share of the heat is that of all its equivalent wavevectors together. The modes nearest Γ also stand for the longer waves that the mesh misses, so their shares, and those of the lowest frequencies, depend on the mesh.", "Tunnelling between branches is in the conductivity, and is left out of the shares of the heat and of the medians.", "The crystal is taken as perfectly ordered, and any mixing of its elements on one kind of site, as in a solid solution, would usually lower the conductivity, and greatly if their masses differ widely.", "An element's sites are numbered in the order in which the structure lists them.", "The heat capacity and the diffusivity too are the vibrations' alone.", "Wavevectors q are in the reciprocal axes of the conventional cell.", "The remaining notes are on the crystal's structure and ground state.", "In our tests on oxides, the gap in r²SCAN with a U missed measured ones by 0.5 eV on average, and was about as often too wide as too narrow.", "r²SCAN+U can choose the wrong magnetic order, or give one to a crystal that really has none."], "caution": "The crystal's structure or ground state is in some doubt; see the notes after the results.", "structure": {"cell": {"a": 6.138, "c": 11.446}, "sites": [["Y", "2a", 0, 0, 0], ["Y", "4b", "1/3", "2/3", 0.044], ["Mn", "6c", 0.3338, 0, 0.2753], ["O", "2a", 0, 0, 0.2986], ["O", "4b", "1/3", "2/3", 0.2561], ["O", "6c", 0.3066, 0, 0.1122], ["O", "6c", 0.3596, 0, 0.4383]], "relaxed_in": "r²SCAN+U (U = 1.7 eV on Mn)", "starting_structure": "a measured one from the Crystallography Open Database"}, "values": {"conductivity_W_per_m_K": 10, "conductivity_by_axis_W_per_m_K": {"a": 8.9, "b": 8.9, "c": 13}, "isotopically_pure_conductivity_W_per_m_K": 10, "conductivity_in_100_nm_grains_W_per_m_K": 5.5, "conductivity_by_axis_within_one_100_nm_grain_W_per_m_K": {"a": 4.8, "b": 4.8, "c": 6.8}, "frequency_below_which_heat_is_carried_in_100_nm_grains_cm-1": {"50%": 86, "90%": 205}, "percent_of_heat_by_the_lowest_three_branches_in_100_nm_grains": 56, "lattice_thermal_diffusivity_mm2_per_s": 4.0, "isochoric_heat_capacity_MJ_per_m3_K": 2.6, "heat_carriers": {"median_free_path_nm": 87, "median_speed_km_per_s": 3.9, "median_lifetime_ps": 22, "percent_of_heat_capacity_that_carries_half_the_heat": 0.46}, "frequency_below_which_heat_is_carried_cm-1": {"50%": 66, "90%": 133}, "percent_of_heat_by_frequency_cm-1": {"0 to 50": 29, "50 to 75": 29, "75 to 100": 24, "100 to 125": 6, "125 to 150": 3, "150 to 175": 1, "175 to 200": 2, "200 to 225": 1, "over 225": 4}, "percent_of_heat_by_branch": {"1": 24, "2": 30, "3": 17, "4": 4, "5": 13, "6": 0, "7 to 90": 12}, "modes_that_carry_the_most_heat": [{"branch": 2, "at": "q = (1/7, 0, 0)", "equivalent_wavevectors": 6, "frequency_cm-1": 39, "speed_km_per_s": 4.2, "lifetime_ps": 70, "percent_of_heat": 9.8}, {"branch": 5, "at": "q = (1/7, 0, 1/3)", "equivalent_wavevectors": 12, "frequency_cm-1": 99, "speed_km_per_s": 7.1, "lifetime_ps": 12, "percent_of_heat": 9.5}, {"branch": 3, "at": "q = (1/7, 0, 0)", "equivalent_wavevectors": 6, "frequency_cm-1": 59, "speed_km_per_s": 6.5, "lifetime_ps": 25, "percent_of_heat": 8.3}, {"branch": 2, "at": "q = (1/7, 0, 1/3)", "equivalent_wavevectors": 12, "frequency_cm-1": 52, "speed_km_per_s": 4.0, "lifetime_ps": 31, "percent_of_heat": 7.6}, {"branch": 1, "at": "q = (1/7, 0, 0)", "equivalent_wavevectors": 6, "frequency_cm-1": 30, "speed_km_per_s": 3.4, "lifetime_ps": 67, "percent_of_heat": 6.0}, {"branch": 3, "at": "q = (0, 0, 1/3)", "equivalent_wavevectors": 2, "frequency_cm-1": 75, "speed_km_per_s": 7.5, "lifetime_ps": 28, "percent_of_heat": 5.5}, {"branch": 1, "at": "q = (1/7, 0, 1/3)", "equivalent_wavevectors": 12, "frequency_cm-1": 49, "speed_km_per_s": 3.6, "lifetime_ps": 24, "percent_of_heat": 4.8}, {"branch": 1, "at": "q = (0, 0, 1/3)", "equivalent_wavevectors": 2, "frequency_cm-1": 43, "speed_km_per_s": 4.3, "lifetime_ps": 62, "percent_of_heat": 4.0}], "heat_capacity_weighted_anharmonic_linewidth_percent_of_frequency": 2.5, "cubic_forces_at_classical_thermal_displacements_percent_of_harmonic": 15, "four_phonon_percent_of_heat_carrying_phonons_scattering": 4, "tunnelling_percent_of_conductivity": 7}, "ground_state": {"method": "r²SCAN+U", "program": "dft", "energy_above_hull_meV_per_atom": 0, "magnetic_order": "ferrimagnetic", "kind_of_order_is_decided_in_this_method": false}, "notes_on_the_results": {"notes": ["The forces are those of the ferrimagnetic state that was calculated, at 0 K. Its spins or orbitals then have less symmetry than the crystal, so the fit averages the force constants over their domains, and misses the harmonic forces by 1.2%. Heat that the spins carry is left out, and so is their scattering of phonons. That scattering would lower the lattice's part, above all where the spins are disordered. In our test at 300 K, MnF₂, MnO and MnTe, and NiO and Fe₂O₃ with a U, came out at 0.7 to 1.4 times their measured conductivities, but Cr₂O₃ at 3.4 times.", "The conductivity would be 5% higher without four-phonon scattering, and unchanged in the relaxation-time approximation.", "Our own correction for the longest sound waves, which phono3py's mesh samples poorly, gives 23% of the conductivity.", "The grains' walls are taken to scatter every phonon. The conductivity in grains includes 0.73 W/(m K) of tunnelling, which was calculated again with the walls' scattering added to the modes' widths. The values by axis within one grain include tunnelling.", "Tunnelling isn't calculated again for the mean values without four-phonon scattering and with one isotope of each element, but is held at 0.73 W/(m K).", "By the fitted force constants, the lowest optical mode at Γ is 95 cm⁻¹, with 76% of its kinetic energy on Y (76% on Y2) and 17% on Mn; and the lowest mode of the waves that double the cell, at A, is 63 cm⁻¹, moving the atoms mostly perpendicular to c, with 53% of its kinetic energy on Y (36% on Y2 and 18% on Y1), 24% on Mn and 23% on O. A mode can be low because its atoms are heavy, so these shares needn't show which atom is held most loosely.", "A separate calculation of its harmonic spectrum, by frozen waves, found no imaginary mode at its own wavevectors.", "The remaining notes are on the crystal's structure and ground state.", "The magnetic order is undecided, since the lowest states are too close to rank with confidence.", "The gap depends on the order: in r²SCAN+U and on the same k-points, another state, with opposed spins and no net moment, has a gap that is 0.06 eV wider."]}, "run_times": {"this_property": ["Drawing of randomly displaced supercells: 3 s on 4 vCPUs (AMD EPYC).", "r²SCAN+U single point, 52 runs (spin-polarised): from 38 s (90 atoms, 6 k-points) to 2.4 min (150 atoms, 8 k-points) on 16 vCPUs, summing to 78 min.", "PBEsol+U single point, 2 runs (30 atoms, 32 k-points, spin-polarised): 31 to 34 s each on 4 vCPUs (AMD EPYC).", "PBEsol+U single point (30 atoms, 108 k-points, spin-polarised): 26 s on 16 vCPUs (AMD EPYC).", "PBEsol+U search for the lowest filling of the orbitals (30 atoms, 12 k-points, spin-polarised, light settings): 24 s on 4 vCPUs (AMD EPYC).", "PBEsol+U relaxation (30 atoms, 32 k-points, spin-polarised, 6 steps): 28 s on 16 vCPUs (AMD EPYC).", "PBEsol+U single point with band energies, 2 runs (30 atoms, 108 k-points, spin-polarised): 26 s (bands at 5 k-points) and 40 s (bands at 50 k-points) on 16 vCPUs (AMD EPYC).", "PBEsol+U DFPT permittivity and Born charges with their ground state (30 atoms, 75 k-points, further k-points of its own for the field's response, spin-polarised): 2.9 min on 16 vCPUs (AMD EPYC).", "phono3py and FourPhonon, phonon Boltzmann transport with three-phonon scattering and randomly sampled four-phonon processes, after a fit of force constants to given forces (30 atoms, 147 three-phonon q-points): 5.7 min on 16 vCPUs (AMD EPYC).", "Together these used 24 vCPU-hours."]}}